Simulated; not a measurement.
{"formula": "BaPd5Ga2", "space_group": "Immm", "property": "relaxed structure and formation energy", "method": {"name": "r²SCAN", "program": "dft", "known_error": "On alloys and other crystals with few anions or none in our tests, it missed measured formation enthalpies by 0.05 eV per atom and volumes by 1.5% on average. Its competing phases and elements may have used any of our builds. Put on one zero, their energies agreed within 0.13 meV per atom in nine of ten, but about one magnetic run in fifty ended in another state."}, "notes": ["A learned potential took the relaxation's first steps, and DFT finished it. No distortion of lower symmetry was looked for, except any that an order of spins or orbitals brings, so the crystal may be unstable against one.", "The hull is built from a list of measured and predicted phases of these elements, in the same method. Most of those were relaxed by a learned potential and then loosely by DFT, which in a few left the potential's cell as it was.", "In our tests the cohesive energies of 22 transition metals missed by 0.4 eV per atom on average, and a compound carries its elements' errors in proportion.", "The states at the Fermi level are averaged over about 0.1 eV.", "A label such as Pd1 counts that element's sites, in the structure's order.", "The formation energy is relative to bcc Ba, fcc Pd (ferromagnetic in r²SCAN, unlike the real metal; the moments lower that metal by about 10 meV per Pd atom) and α-Ga.", "Our list of phases has no other structure of this formula, so none was compared."], "structure": {"cell": {"a": 4.039, "b": 7.116, "c": 10.317}, "sites": [["Ba", "2a", 0, 0, 0], ["Pd", "2d", 0.5, 0, 0.5], ["Pd", "8l", 0, 0.1927, 0.3498], ["Ga", "4j", 0.5, 0, 0.2664]], "relaxed_in": "r²SCAN", "before_relaxation": {"source": "a calculated one from the Alexandria database", "space_group": "Immm", "cell": {"a": 4.057, "b": 7.227, "c": 10.389}, "sites": [["Ba", "2a", 0, 0, 0], ["Pd", "2d", 0.5, 0, 0.5], ["Pd", "8l", 0, 0.1924, 0.3503], ["Ga", "4j", 0.5, 0, 0.2646]]}}, "values": {"formation_energy_eV_per_atom": -0.652, "energy_above_hull_meV_per_atom": 27, "cohesive_energy_eV_per_atom": 4.18, "band_gap_eV": 0.0, "states_at_fermi_level_per_eV_per_atom": 0.27, "unenhanced_sommerfeld_coefficient_mJ_per_K2_per_mol_of_atoms": 0.65, "density_g_per_cm3": 9.06, "volume_Å3_per_atom": 18.54, "magnetic_order": "none", "dimensions_of_bonding": 3, "is_polar": false, "nearest_neighbours_Å": {"Pd–Ga": 2.41, "Ba–Pd": 3.36}, "neighbours": {"Ba": "14 Pd (8 at 3.36, 2 at 3.56 and 4 at 3.86 Å), 4 Ga at 3.41 Å and 2 Ba at 4.04 Å", "Pd1": "2 Ga at 2.41 Å (180° apart), 8 Pd at 2.89 Å and 2 Ba at 3.56 Å", "Pd2": "3 Ga (1 at 2.49 and 2 at 2.59 Å), 6 Pd at 2.74 to 3.10 Å and 2 Ba at 3.36 Å", "Ga": "7 Pd (1 at 2.41, 2 at 2.49 and 4 at 2.59 Å) and 2 Ba at 3.41 Å"}, "lowest_mixture_of_other_formulas": [{"formula": "Pd2Ga", "space_group": "Pnma", "share_of_atoms": 0.5, "formation_energy_eV_per_atom": -0.645, "structure_is_from": "the Materials Project"}, {"formula": "BaPd2", "space_group": "Fd-3m", "share_of_atoms": 0.25, "formation_energy_eV_per_atom": -0.648, "structure_is_from": "the Materials Project"}, {"formula": "BaPd3Ga2", "space_group": "Imma", "share_of_atoms": 0.25, "formation_energy_eV_per_atom": -0.776, "structure_is_from": "our own calculations"}], "energy_above_that_mixture_meV_per_atom": 27}, "notes_on_the_results": {"notes": ["The relaxed crystal is itself among the listed phases, one from Alexandria.", "No lower state came from starting with parallel spins.", "Its electrons could fill whole bands, but these overlap the next by at least 1.72 eV."]}, "run_times": {"relaxation_and_ground_state": ["The learned potential PET-MAD, first guess at the structure, which DFT may not use (8 atoms): 13 s on 4 vCPUs (Intel Xeon).", "r²SCAN single point, 5 runs (8 atoms): from 9 s (288 k-points, light settings) to 19 s (576 k-points) on 4 vCPUs (AMD EPYC), summing to 70 s.", "r²SCAN relaxation (8 atoms, 288 k-points, 5 steps): 7 s on 16 vCPUs (AMD EPYC).", "r²SCAN single point with band energies (8 atoms, 288 k-points, bands at 244 k-points): 15 s on 16 vCPUs (AMD EPYC).", "Together these used 11 vCPU-minutes."]}}